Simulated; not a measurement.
{"formula": "Rb3NbBr6", "space_group": "P2_1/c", "property": "Bader charges", "method": {"name": "r²SCAN+rVV10, with Bader's analysis of the density", "program": "our DFT code", "known_error": "In our tests on over 100 crystals, our DFT code's and VASP's mean charges of an element differed by 0.01 e in the median, and by about 0.3 e at most, in perchlorates, where our DFT code's match a calculation with all the electrons."}, "notes": ["A Bader charge is not an oxidation state: in a salt it's usually smaller, and in an alloy it also counts how the atoms share the space.", "Our own script averages the atoms' charges, and gives any maximum of the density on a bond between two like atoms of a non-metal or metalloid to those atoms.", "The remaining notes are on the crystal's structure and ground state.", "Without a U, the gap in r²SCAN+rVV10 of a compound with moments on an open d shell can be several times too narrow.", "r²SCAN+rVV10 can choose the wrong magnetic order, or give one to a crystal that really has none."], "caution": "The crystal's structure or ground state is in some doubt; see the notes after the results.", "values": {"mean_charges_e": {"Rb": 0.85, "Nb": 1.72, "Br": -0.71}, "mean_basin_volumes_Å3": {"Rb": 29.0, "Nb": 15.3, "Br": 41.9}}, "structure": {"cell": {"a": 7.52, "b": 8.43, "c": 13.545, "beta": 123.33}, "sites": [["Rb", "2a", 0, 0, 0], ["Rb", "4e", 0.298, 0.094, 0.7579], ["Nb", "2d", 0.5, 0, 0.5], ["Br", "4e", 0.1701, 0.0282, 0.2794], ["Br", "4e", 0.2536, 0.6567, 0.0513], ["Br", "4e", 0.4078, 0.2228, 0.0558]], "relaxed_in": "r²SCAN+rVV10", "starting_structure": "a calculated one from the Alexandria database"}, "ground_state": {"method": "r²SCAN+rVV10", "program": "our DFT code", "energy_above_hull_meV_per_atom": 44, "magnetic_order": "antiferromagnetic", "kind_of_order_is_decided_in_this_method": false}, "notes_on_the_results": {"notes": ["The remaining notes are on the crystal's structure and ground state.", "The magnetic order is undecided, since the lowest states are too close to rank with confidence. The spins lie 7.5 Å or more apart and hardly couple, so they would be paramagnetic at all but the lowest temperatures.", "The gap depends on the order: in r²SCAN+rVV10 and on the same k-points, another state, with a net moment of 2.0 μB per formula unit, has a gap that is 0.09 eV narrower."]}, "run_times": {"this_property": ["Our DFT code, r²SCAN+rVV10 single point with Bader charges (20 atoms, 60 k-points, spin-polarised): 3.1 min on 16 vCPUs (Intel Xeon)."]}}